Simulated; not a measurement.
{"formula": "LiAgTcCl6", "space_group": "P-31c", "property": "magnetic ground state among collinear orders", "method": {"name": "r²SCAN", "program": "dft", "known_error": "On insulators without a U in our tests, it told rightly whether a magnet has a net moment or is an antiferromagnet in 124 of 135, missed measured ordered moments by 0.4 μB on average, and gave an order to 9 of 22 that really have none. Its competing phases and elements may have used any of our builds. Put on one zero, their energies agreed within 0.13 meV per atom in nine of ten, but about one magnetic run in fifty ended in another state."}, "notes": ["The moments are spins alone, and a site's is that within a sphere whose radius is about 0.4 of its atom's shortest bond. That holds only a third to three quarters of a 4d or 5d ion's spin."], "caution": "Some of these results are doubtful; see the notes after them.", "values": {"magnetic_order": "antiferromagnetic", "kind_of_order_is_decided_in_this_method": true, "net_moment_μB_per_formula_unit": 0.0, "site_moments_μB": {"Tc": [2.04, -2.04], "Cl": [0.04, -0.04]}, "list_of_orders": [{"order": "the ground state's order (spins opposed in 2/3 of the Tc–Tc pairs at 6.30 Å and 2/3 at 6.90 Å)", "energy_meV_per_magnetic_atom": -6.0}, {"order": "spins opposed in 2/3 of the Tc–Tc pairs at 6.30 Å and half at 6.90 Å", "energy_meV_per_magnetic_atom": -5.8}, {"order": "spins opposed in 2/3 of the Tc–Tc pairs at 6.30 Å and 1/3 at 6.90 Å", "energy_meV_per_magnetic_atom": -5.7}, {"order": "spins opposed in none of the Tc–Tc pairs at 6.30 Å and all at 6.90 Å", "energy_meV_per_magnetic_atom": -3.2}, {"order": "parallel spins", "energy_meV_per_magnetic_atom": 0}]}, "structure": {"cell": {"a": 6.296, "c": 11.722}, "sites": [["Li", "2c", "1/3", "2/3", 0.25], ["Ag", "2b", 0, 0, 0], ["Tc", "2d", "2/3", "1/3", 0.25], ["Cl", "12i", 0.0196, 0.3655, 0.6336]], "relaxed_in": "r²SCAN", "starting_structure": "a calculated one from the Alexandria database"}, "ground_state": {"method": "r²SCAN", "program": "dft", "energy_above_hull_meV_per_atom": 2}, "notes_on_the_results": {"notes": ["By their coarse meshes of k-points, the list's energies can be several meV off.", "Spins are opposed in 2/3 of the Tc–Tc pairs at 6.30 Å and in 2/3 at 6.90 Å. The spins form alternating (110) layers, 3.1 Å apart. With its spins parallel, the net moment is 3.00 μB per formula unit, which counts the spin outside the spheres too.", "This is the lowest state found from seven collinear starts. The list's distances and energies, per Tc, are from rougher runs with fewer k-points, on the structure relaxed from parallel spins. With the full k-points, and relaxed only where that promised a gain, this state lies 6.0 meV per Tc below parallel spins. Relaxing this order promised next to no gain, so its structure is the one to which the parallel start relaxed. The list leaves out further states, from −1.6 up.", "Without a U, the gap in r²SCAN of a compound with moments on an open d shell can be several times too narrow."]}}